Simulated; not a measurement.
{"material": "amorphous SiO₂/largely crystalline HfO₂ with an oxide layer of 75% Sm and 25% Ti", "family": "dipole layers between amorphous silica and largely crystalline hafnia", "design": {"dopant": "Ti", "codopant": "Sm", "share": 75}, "added_cations_1e14_per_cm2": {"Sm": 5.44, "Ti": 1.81}, "method": "Learned potentials made this structure. NEP89 quenched the two films, and PET-MAD relaxed them, and then, with every mass set to 25 u, melted the middle of the stack at 5000 K, held it at 3200 K for 4.5 ps, cooled it to 1400 K in 9 ps and then to 100 K, and relaxed it. r²SCAN in our DFT code at 500 eV (PAW, Γ point, dipole correction) then relaxed it for up to 12 steps, towards 0.12 eV/Å. Atoms tagged 0 stayed where the potentials put them, and those tagged 2 moved as one body. The undoped stacks' and crystalline oxides' values were calculated beforehand in our DFT code, with the same PAW files. A threshold shift is the vacuum step of a blank, which is the same stack with a layer of HfO₂, less this stack's. The learned potential is poor for open 4f shells, so it melted Y in place of Sm, and only the DFT relaxation tells the two apart. There Sm is trivalent, with its 4f electrons held in the core, so their levels are left out of the gap.", "check_against_measurements": "This method missed its check: for six elements, differences between mean shifts were 0.32 V off, where 0.25 was allowed and predicting no change gives 0.44. That supports a large change's direction, and not its size. The other quantities are unchecked. No measured shift was compared for Sm. Measured with Ti alone, in other stacks: about +0.25 V for 1 nm of its oxide (Maeng et al., Applied Physics Letters 96, 082905, 2010).", "limits": "There is no silicon channel, gate metal or fixed charge, and the layer was put at the interface by hand. The potentials have no explicit long-range electrostatics. PET-MAD's energies favour large dipoles more than r²SCAN's do, so it probably exaggerates differences between layers. The slab's free faces can set its gap. The melt's height is fixed by an assumed volume for each oxide, which the added thickness mostly repeats.", "note": "This is one small glass. Its step scatters from glass to glass by 0.6 to 1.2 V, depending on the layer, so only the mean of many is a prediction. A state's shares are as our DFT code divides it among the atoms, and another division would give other shares.", "caution": "Some of these results are doubtful; see the notes after them.", "zero_of_the_shifts": "The blank only adds HfO₂ to HfO₂, which should shift nothing, yet its vacuum step lies 0.26 ± 0.05 V from that of the stack with no layer, for an unknown cause. So the zero of these shifts is unsure by about that much, and those from the blank were mostly more negative than the measured ones.", "threshold_shift_of_all_cells_V": {"mean": -0.375, "standard_error": 0.073, "cells": 128, "mean_from_the_stack_with_no_layer": -0.11}, "r2SCAN": {"vacuum_step_hafnia_less_silica_eV": -1.175, "slab_gap_eV": 3.114, "highest_filled_state_shares": {"O": 0.96, "Si": 0.0, "Hf": 0.04, "Sm": 0.0, "Ti": 0.0}, "lowest_empty_state_shares": {"O": 0.22, "Si": 0.02, "Hf": 0.0, "Sm": 0.01, "Ti": 0.74}, "threshold_shift_V": 0.427, "largest_force_left_eV_per_angstrom": 0.114, "dopants": {"Sm": {"effective_coordination_number": 5.86, "oxygen_bond_angstrom": 2.354, "share_of_its_oxygens_on_Si": 0.44, "share_of_its_oxygens_on_Hf": 0.67}, "Ti": {"effective_coordination_number": 3.99, "oxygen_bond_angstrom": 1.847, "share_of_its_oxygens_on_Si": 0.62, "share_of_its_oxygens_on_Hf": 0.25}}, "Si_O_Si_bridges": 40, "oxygens_on_one_Si": 16, "O_O_bonds": 0}, "structure_from_the_learned_potentials": {"cell_angstrom": [10.5, 10.5, 29.0], "elements": "O Si Si O Si Si O O O O O O O O Si Si O Si O O Si O Si O O O O O O O O O Si Si Si Si O Si O O O O O O O O O Si Si Si O O Si O Si Si Si O O Si O Si O O O O O O O O Si O O O O Hf O Hf Hf O O Hf O O Hf O O O O O O O O O Hf O O O O Hf Hf O Hf Hf Hf O O Hf O Hf O O Hf Hf Hf O Hf O Hf Hf O Hf O O O O O O O O O O O O Hf O O Hf O O Hf Hf O O Sm Sm O O O Sm Sm Sm O Ti Sm O O O O Ti O O O O O", "tags": "001111010100100111101010100001111000001110011111100001000101111000001001212112212111211222221112121212211222212222211212111111122121111222211212111111111111111111111", "positions_angstrom": [[3.792, 8.636, 7.723], [7.759, 6.128, 5.99], [9.664, 1.069, 9.444], [4.628, 9.433, 12.332], [10.404, 8.784, 8.995], [0.36, 10.11, 11.543], [2.529, 9.743, 5.794], [3.983, 5.24, 9.92], [0.84, 8.974, 7.597], [9.653, 7.338, 9.056], [9.82, 1.981, 8.125], [0.315, 0.647, 6.105], [0.673, 8.908, 10.424], [5.934, 2.507, 5.699], [5.158, 8.145, 8.464], [10.071, 0.781, 16.226], [8.251, 3.717, 11.964], [3.164, 1.176, 9.145], [9.114, 8.062, 14.542], [5.305, 6.587, 8.082], [10.177, 6.891, 14.303], [7.894, 6.068, 7.601], [4.443, 5.405, 11.462], [7.062, 10.428, 5.654], [6.465, 3.115, 9.837], [6.581, 5.103, 5.542], [7.075, 1.338, 7.852], [5.059, 8.904, 5.416], [7.426, 7.683, 5.581], [5.329, 8.337, 10.035], [1.109, 7.195, 13.597], [2.863, 2.468, 10.169], [8.005, 3.439, 10.38], [0.003, 4.905, 6.129], [1.467, 10.311, 6.878], [2.9, 5.617, 5.923], [6.392, 8.9, 7.721], [5.436, 4.038, 6.007], [9.678, 3.544, 14.448], [3.142, 8.775, 14.784], [8.545, 1.92, 10.226], [0.161, 3.307, 5.975], [8.515, 2.015, 5.803], [3.738, 6.671, 12.308], [9.399, 9.955, 12.221], [0.383, 0.931, 10.507], [1.895, 2.868, 12.846], [8.702, 4.318, 13.396], [6.085, 1.633, 9.139], [7.073, 1.446, 6.233], [10.377, 5.223, 7.728], [4.625, 1.343, 8.431], [3.629, 8.592, 6.087], [8.686, 4.74, 9.67], [6.535, 8.962, 6.082], [9.963, 1.967, 6.505], [4.356, 5.309, 8.346], [9.255, 5.858, 13.337], [9.2, 5.596, 5.408], [3.063, 2.694, 11.78], [3.38, 10.458, 10.2], [4.589, 0.136, 11.278], [9.333, 10.038, 8.95], [1.372, 5.433, 5.455], [4.016, 4.548, 5.336], [2.956, 5.472, 7.548], [5.168, 4.098, 7.622], [2.117, 0.875, 7.952], [5.946, 5.951, 11.626], [3.246, 7.139, 5.515], [9.157, 5.873, 8.58], [5.921, 0.653, 10.475], [4.358, 7.358, 23.664], [6.697, 9.0, 15.166], [0.86, 10.173, 23.619], [6.547, 0.543, 19.6], [4.326, 3.914, 20.041], [0.86, 3.553, 22.129], [4.36, 8.804, 22.142], [4.049, 1.41, 12.287], [6.112, 4.968, 21.648], [6.186, 4.231, 19.375], [7.735, 8.993, 20.05], [5.993, 9.704, 18.29], [4.359, 3.552, 22.132], [0.871, 8.639, 20.016], [5.839, 2.119, 18.638], [6.112, 10.218, 21.658], [0.859, 4.918, 23.604], [7.857, 10.172, 23.619], [7.862, 4.919, 23.604], [2.61, 4.967, 21.648], [7.881, 3.349, 20.003], [6.79, 0.876, 13.322], [1.933, 0.453, 17.782], [7.857, 2.114, 23.66], [10.458, 10.065, 17.245], [7.857, 7.359, 23.663], [3.0, 1.997, 18.51], [6.108, 6.214, 23.234], [6.165, 7.847, 19.313], [4.357, 2.112, 23.662], [0.86, 8.806, 22.145], [4.006, 5.775, 16.751], [9.65, 2.588, 19.156], [2.61, 2.438, 21.847], [9.61, 7.692, 21.853], [7.859, 8.806, 22.143], [9.608, 10.218, 21.663], [9.345, 6.213, 17.372], [6.108, 7.691, 21.852], [2.609, 10.219, 21.66], [9.608, 6.213, 23.234], [9.608, 0.971, 23.244], [2.609, 6.214, 23.234], [0.512, 0.936, 19.211], [2.568, 3.93, 19.105], [0.859, 2.115, 23.659], [9.708, 9.623, 19.267], [6.109, 0.967, 23.241], [2.64, 9.127, 18.002], [8.026, 9.911, 13.712], [4.393, 8.381, 20.121], [1.162, 1.276, 15.856], [5.328, 4.431, 17.451], [3.716, 2.584, 14.878], [8.44, 0.838, 19.276], [9.608, 2.439, 21.849], [4.363, 10.17, 23.616], [2.675, 5.641, 15.069], [4.36, 4.918, 23.605], [6.924, 6.054, 19.166], [0.809, 3.56, 19.907], [4.827, 7.324, 17.787], [2.612, 7.816, 19.421], [9.61, 4.967, 21.647], [6.107, 2.439, 21.848], [7.858, 3.554, 22.13], [2.61, 7.693, 21.852], [7.771, 5.83, 16.346], [4.462, 2.389, 16.859], [2.609, 0.969, 23.242], [9.326, 7.914, 18.295], [0.859, 7.359, 23.663], [1.643, 3.66, 14.927], [2.727, 0.419, 14.189], [9.394, 4.326, 17.993], [9.149, 0.483, 14.998], [9.462, 2.022, 17.106], [4.909, 9.043, 16.317], [8.05, 3.528, 16.149], [7.061, 6.908, 14.566], [3.753, 0.499, 16.464], [2.903, 7.144, 14.011], [5.745, 2.61, 13.73], [2.825, 3.935, 17.012], [7.028, 8.22, 12.626], [7.226, 4.346, 14.151], [2.596, 5.994, 18.544], [5.558, 7.853, 11.762], [1.502, 10.286, 12.654], [0.014, 6.148, 15.741], [4.166, 3.926, 12.106], [6.224, 2.362, 15.86], [4.882, 6.788, 15.19]]}, "structure_after_r2SCAN": {"cell_angstrom": [10.5, 10.5, 29.0], "elements": "O Si Si O Si Si O O O O O O O O Si Si O Si O O Si O Si O O O O O O O O O Si Si Si Si O Si O O O O O O O O O Si Si Si O O Si O Si Si Si O O Si O Si O O O O O O O O Si O O O O Hf O Hf Hf O O Hf O O Hf O O O O O O O O O Hf O O O O Hf Hf O Hf Hf Hf O O Hf O Hf O O Hf Hf Hf O Hf O Hf Hf O Hf O O O O O O O O O O O O Hf O O Hf O O Hf Hf O O Sm Sm O O O Sm Sm Sm O Ti Sm O O O O Ti O O O O O", "tags": "001111010100100111101010100001111000001110011111100001000101111000001001212112212111211222221112121212211222212222211212111111122121111222211212111111111111111111111", "positions_angstrom": [[3.792, 8.636, 7.723], [7.759, 6.128, 5.99], [9.673, 1.024, 9.416], [4.644, 9.394, 12.324], [10.414, 8.756, 8.963], [0.428, 10.032, 11.454], [2.529, 9.743, 5.794], [4.038, 5.21, 9.919], [0.84, 8.974, 7.597], [9.64, 7.329, 9.06], [9.82, 1.981, 8.125], [0.315, 0.647, 6.105], [0.758, 8.858, 10.334], [5.934, 2.507, 5.699], [5.158, 8.145, 8.464], [10.281, 0.508, 16.13], [8.266, 3.557, 11.911], [3.169, 1.148, 9.13], [9.295, 7.819, 14.381], [5.305, 6.587, 8.082], [10.332, 6.623, 14.184], [7.894, 6.068, 7.601], [4.508, 5.331, 11.453], [7.062, 10.428, 5.654], [6.452, 3.071, 9.844], [6.581, 5.103, 5.542], [7.075, 1.338, 7.852], [5.059, 8.904, 5.416], [7.426, 7.683, 5.581], [5.305, 8.325, 10.037], [1.256, 6.895, 13.481], [2.856, 2.437, 10.127], [8.014, 3.376, 10.32], [0.003, 4.905, 6.129], [1.467, 10.311, 6.878], [2.9, 5.617, 5.923], [6.392, 8.9, 7.721], [5.436, 4.038, 6.007], [9.766, 3.248, 14.344], [3.223, 8.53, 14.736], [8.522, 1.847, 10.169], [0.161, 3.307, 5.975], [8.515, 2.015, 5.803], [3.798, 6.596, 12.257], [9.478, 9.82, 12.103], [0.403, 0.888, 10.46], [1.933, 2.75, 12.789], [8.818, 4.074, 13.333], [6.087, 1.595, 9.127], [7.073, 1.446, 6.233], [10.377, 5.223, 7.728], [4.625, 1.343, 8.431], [3.629, 8.592, 6.087], [8.679, 4.707, 9.651], [6.535, 8.962, 6.082], [9.963, 1.967, 6.505], [4.356, 5.309, 8.346], [9.399, 5.592, 13.225], [9.2, 5.596, 5.408], [3.095, 2.632, 11.726], [3.397, 10.392, 10.139], [4.623, 0.04, 11.194], [9.335, 10.001, 8.925], [1.372, 5.433, 5.455], [4.016, 4.548, 5.336], [2.956, 5.472, 7.548], [5.168, 4.098, 7.622], [2.117, 0.875, 7.952], [6.014, 5.861, 11.687], [3.246, 7.139, 5.515], [9.157, 5.873, 8.58], [5.96, 0.554, 10.407], [4.626, 6.959, 23.506], [6.888, 8.76, 15.008], [1.128, 9.773, 23.461], [6.802, 0.249, 19.474], [4.605, 3.566, 19.892], [1.128, 3.153, 21.971], [4.628, 8.405, 21.984], [4.105, 1.347, 12.156], [6.38, 4.568, 21.49], [6.449, 3.907, 19.236], [8.013, 8.64, 19.914], [6.26, 9.393, 18.191], [4.627, 3.152, 21.973], [1.121, 8.284, 19.863], [6.116, 1.812, 18.469], [6.38, 9.818, 21.5], [1.127, 4.518, 23.446], [8.125, 9.772, 23.461], [8.13, 4.519, 23.446], [2.878, 4.567, 21.49], [8.119, 2.988, 19.856], [6.908, 0.62, 13.164], [2.162, 0.16, 17.662], [8.125, 1.715, 23.502], [10.694, 9.774, 17.112], [8.125, 6.959, 23.505], [3.202, 1.71, 18.408], [6.376, 5.814, 23.076], [6.446, 7.522, 19.178], [4.625, 1.713, 23.504], [1.128, 8.406, 21.986], [4.245, 5.474, 16.654], [9.905, 2.266, 19.049], [2.878, 2.038, 21.689], [9.878, 7.292, 21.695], [8.127, 8.406, 21.985], [9.876, 9.818, 21.505], [9.513, 5.912, 17.268], [6.376, 7.292, 21.693], [2.877, 9.819, 21.502], [9.876, 5.813, 23.076], [9.876, 0.571, 23.085], [2.877, 5.814, 23.076], [0.749, 0.605, 19.107], [2.817, 3.643, 19.042], [1.127, 1.715, 23.501], [9.956, 9.3, 19.142], [6.377, 0.567, 23.083], [2.917, 8.838, 17.871], [8.172, 9.719, 13.627], [4.665, 8.042, 19.973], [1.346, 1.04, 15.769], [5.638, 4.118, 17.268], [3.863, 2.404, 14.794], [8.687, 0.501, 19.156], [9.876, 2.039, 21.691], [4.631, 9.771, 23.458], [2.798, 5.452, 15.114], [4.628, 4.518, 23.447], [7.211, 5.725, 19.023], [1.062, 3.215, 19.79], [5.1, 6.98, 17.685], [2.875, 7.522, 19.281], [9.878, 4.567, 21.489], [6.375, 2.039, 21.69], [8.126, 3.154, 21.972], [2.878, 7.293, 21.694], [7.934, 5.609, 16.248], [4.631, 2.128, 16.723], [2.877, 0.569, 23.084], [9.556, 7.632, 18.129], [1.127, 6.959, 23.505], [1.664, 3.477, 14.931], [2.935, 0.222, 14.058], [9.651, 4.045, 17.912], [9.309, 0.261, 14.925], [9.688, 1.737, 17.034], [5.091, 8.775, 16.226], [8.12, 3.215, 16.128], [7.217, 6.616, 14.333], [3.912, 0.258, 16.354], [3.027, 6.911, 14.006], [5.888, 2.434, 13.525], [3.073, 3.676, 16.965], [7.115, 8.152, 12.438], [7.362, 4.141, 14.108], [2.868, 5.699, 18.451], [5.58, 7.802, 11.748], [1.574, 10.166, 12.543], [0.15, 5.815, 15.592], [4.186, 3.859, 12.067], [6.346, 1.979, 15.68], [5.01, 6.54, 15.055]]}, "notes_on_the_results": {"known_limit": "Where our DFT code holds a lanthanide's 4f shell in the core, it uses pslibrary's PAW files with an added f projector. That projector was set by agreement with VASP, so a repeat in VASP isn't wholly independent. "}, "run_times": ["melt and quench of 2 cells with the learned potential PET-MAD, 64 runs (165 atoms): 2,816 to 5,030 s each on 4 vCPUs (AMD EPYC, Intel Xeon).", "r²SCAN relaxation in our DFT code, 128 runs (165 atoms): 167 to 1,316 s each on 16 vCPUs (AMD EPYC, Intel Xeon).", "HSE06 single point in our DFT code, 4 runs (165 atoms): 504 to 948 s each on 16 vCPUs (AMD EPYC, Intel Xeon)."]}